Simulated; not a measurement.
{"formula": "CH5NTeZn", "space_group": "Pbca", "property": "spin–orbit splittings at the band edges", "method": {"name": "r²SCAN with spin–orbit coupling", "program": "dft", "known_error": "In our tests on 11 semiconductors with no atom heavier than tellurium, r²SCAN's split-off energies were typically 5% under the measured ones (in Carrier and Wei, arXiv:cond-mat/0403409), while its gaps are usually too narrow, and its spin splittings have had only one test against measurement (Sakano et al., arXiv:1205.3005)."}, "notes": ["The bands, and so the gap, were made self-consistent with spin–orbit coupling, with no atom moved.", "The crystal has an inversion, which with time reversal keeps every level twofold, so no band's spins are split.", "Coordinates of k are in the reciprocal axes of the conventional cell.", "The remaining notes are on the crystal's structure and ground state.", "The gap in r²SCAN+rVV10 is typically 20 to 30% too narrow, by our tests.", "With spin–orbit coupling a gap in r²SCAN+rVV10 is usually too narrow, so it needn't be nearer the real one than the gap without."], "caution": "Some of these results are doubtful; see the notes after them.", "values": {"r²SCAN_gap_without_the_coupling_eV": 3.37, "r²SCAN_gap_with_the_coupling_eV": 3.16, "valence_top_at": "near k = (0, 0, 0.04)", "conduction_bottom_at": "zone-boundary point k = (0, 0.5, 0)", "valence_spin_splitting_meV": 0, "valence_spin_splitting_coefficient_α_eV_Å": 0, "conduction_spin_splitting_meV": 0, "conduction_spin_splitting_coefficient_α_eV_Å": 0}, "structure": {"cell": {"a": 6.923, "b": 17.571, "c": 7.19}, "sites": [["N", "8c", 0.1223, 0.1164, 0.0742], ["H", "8c", -0.0188, 0.1148, 0.0323], ["H", "8c", 0.1433, 0.5428, 0.1186], ["H", "8c", 0.1284, -0.0005, 0.1594], ["H", "8c", 0.1199, 0.1365, 0.2079], ["H", "8c", 0.2084, 0.0184, 0.9294], ["Zn", "8c", 0.2478, 0.7006, 0.9123], ["C", "8c", 0.2071, 0.0398, 0.0715], ["Te", "8c", 0.1257, 0.174, 0.5717]], "relaxed_in": "r²SCAN+rVV10", "starting_structure": "a measured one from the Crystallography Open Database"}, "ground_state": {"method": "r²SCAN+rVV10", "program": "dft", "energy_above_hull_meV_per_atom": 36, "magnetic_order": "none"}, "notes_on_the_results": {"notes": ["Without the coupling, the valence edge at Γ has three levels within 31 meV. With it, the second pair of levels there lies 33 meV lower than the first, and the third 248 meV lower. The closest fit to one threefold level has a split-off energy of 230 meV. That doesn't count as a value, since without the coupling another level lies only 48 meV beyond them, and may be among those pairs.", "Without the coupling, the conduction edge isn't a threefold level that lies clear of the other bands, so it gets no split-off energy.", "The remaining notes are on the crystal's structure and ground state.", "The crystal's relaxation moved far from the starting structure.", "Its volume ends 7% smaller and its cell's b ends 7% shorter than in the measured structure from which it began. The calculation leaves out thermal and zero-point expansion.", "The ground state's band edges weren't searched for again with spin–orbit coupling, so its gap with that may be too wide."]}, "run_times": {"this_property": ["r²SCAN single point, 2 runs (72 atoms): 10 s (12 k-points) and 19 s (60 k-points) on 16 vCPUs (AMD EPYC).", "r²SCAN single point with band energies, 4 runs (72 atoms, 12 k-points): from 14 s (bands at 8 k-points) to 25 s (bands at 33 k-points) on 16 vCPUs (AMD EPYC), summing to 70 s.", "r²SCAN+SOC single point with band energies (72 atoms, 12 k-points, with a search for the band edges over many further k-points): 40 s on 16 vCPUs (AMD EPYC).", "Together these used 37 vCPU-minutes."]}}